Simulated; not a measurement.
{"formula": "TaFeIr2", "space_group": "P4/mmm", "property": "magnetic ground state among collinear orders", "method": {"name": "r²SCAN", "program": "dft", "known_error": "On metals of V to Ni other than oxides and halides in our tests, it told rightly whether a magnet has a net moment or is an antiferromagnet in 82 of 96, made strong magnets' net moments 14% too large on average, and gave moments to 13 of 22 that have no magnetic order. Its competing phases and elements may have used any of our builds. Put on one zero, their energies agreed within 0.13 meV per atom in nine of ten, but about one magnetic run in fifty ended in another state."}, "notes": ["The moments are spins alone, and a site's is that within a sphere whose radius is about 0.4 of its atom's shortest bond.", "The values with spin–orbit coupling rest on a further run, with no atom moved and the spins started along c. All the others leave it out.", "r²SCAN puts the magnetic metals Cr, Fe and Co too low in energy beside many of their compounds, so one that has been made can seem unstable, most of all where that element is among its competing phases.", "Plain r²SCAN's moments in the antiferromagnetic metals that we tested were about right where the measured ones are large, but 1 to 2 μB too high where those are about 2 μB or less. Plain r²SCAN also gives moments, small or large, to many metals that have no magnetic order."], "caution": "Some of these results are doubtful; see the notes after them.", "values": {"magnetic_order": "antiferromagnetic", "kind_of_order_is_decided_in_this_method": true, "net_moment_μB_per_formula_unit": 0.0, "site_moments_μB": {"Fe": [2.71, -2.71]}, "with_spin_orbit": {"sizes_of_spin_moments_μB": {"Fe": 2.7}}, "without_it_on_the_same_k_points": {"sizes_of_spin_moments_μB": {"Fe": 2.71}}, "list_of_orders": [{"order": "the ground state's order (spins opposed in none of the Fe–Fe pairs at 3.71 Å and all at 3.95 Å)", "energy_meV_per_magnetic_atom": -69}, {"order": "spins opposed in all of the Fe–Fe pairs at 3.71 Å and none at 3.95 Å", "energy_meV_per_magnetic_atom": -24}, {"order": "spins opposed in none of the Fe–Fe pairs at 3.71 Å and half at 3.95 Å", "energy_meV_per_magnetic_atom": -8.5}, {"order": "parallel spins", "energy_meV_per_magnetic_atom": 0}]}, "structure": {"cell": {"a": 3.955, "c": 3.686}, "sites": [["Ta", "1a", 0, 0, 0], ["Fe", "1c", 0.5, 0.5, 0], ["Ir", "2e", 0, 0.5, 0.5]], "relaxed_in": "r²SCAN", "starting_structure": "a calculated one from the Alexandria database"}, "ground_state": {"method": "r²SCAN", "program": "dft", "energy_above_hull_meV_per_atom": 18}, "notes_on_the_results": {"notes": ["By their coarse meshes of k-points, the list's energies can be several meV off.", "Spins are parallel out to 3.69 Å, and opposed in all of the Fe–Fe pairs at 3.96 Å and in all at 5.41 Å. The spins form alternating (110) layers, 2.8 Å apart.", "This is the lowest state found from seven collinear starts. The list's distances and energies, per Fe, are from rougher runs with fewer k-points, on the structure relaxed from parallel spins. With the two compared states relaxed and with the full k-points, this state lies 76 meV per Fe below parallel spins. The list leaves out further states, from +78 up."]}}